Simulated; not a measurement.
{"formula": "La3Zn22", "space_group": "I4_1/amd", "property": "Bader charges", "method": {"name": "r²SCAN, with Bader's analysis of the density", "program": "our DFT code", "known_error": "In our tests on over 100 crystals, our DFT code's and VASP's mean charges of an element differed by 0.01 e in the median, and by about 0.3 e at most, in perchlorates, where our DFT code's match a calculation with all the electrons."}, "notes": ["A Bader charge is not an oxidation state: in a salt it's usually smaller, and in an alloy it also counts how the atoms share the space.", "Our own script averages the atoms' charges, and gives any maximum of the density on a bond between two like atoms of a non-metal or metalloid to those atoms.", "Electrons between the atoms, as in an electride, count as an atom's unless the density has a maximum there."], "structure": {"origin_choice": 2, "cell": {"a": 8.87, "c": 21.203}, "sites": [["La", "4a", 0, 0.75, 0.125], ["La", "8e", 0, 0.25, 0.2532], ["Zn", "8c", 0, 0, 0], ["Zn", "16h", 0, 0.0217, 0.3773], ["Zn", "16h", 0, 0.1009, 0.7353], ["Zn", "16h", 0, 0.1039, 0.1154], ["Zn", "32i", 0.2336, 0.0059, 0.1886]], "relaxed_in": "r²SCAN", "starting_structure": "a calculated one from the Materials Project"}, "values": {"mean_charges_e": {"La": 1.4, "Zn": -0.19}, "mean_basin_volumes_Å3": {"La": 22.4, "Zn": 15.9}}, "ground_state": {"method": "r²SCAN", "program": "our DFT code", "energy_above_hull_meV_per_atom": 0, "magnetic_order": "none"}, "run_times": {"this_property": ["Our DFT code, r²SCAN single point with Bader charges (50 atoms, 147 k-points): 71 s on 16 vCPUs (AMD EPYC)."]}}